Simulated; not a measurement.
{"formula": "Li4Ca2MgSi2N6", "space_group": "C2/m", "property": "point defect", "of": {"defect": "Cu on Mg's site"}, "method": {"name": "r²SCAN supercell at one k-point, searched from several starting structures in PBEsol, relaxed in VASP, given its energies by single points in our DFT code, corrected for its size, and set against HSE06's band edges", "program": "VASP 6.6.1 for the supercells' structures, with our DFT code for their energies, our DFT code for the band edges and the permittivity, and pydefect 0.10.1 for the correction", "known_error": "Twenty-nine levels of Ti to Cu, nearly all in tetrahedral semiconductors, were 0.2 eV from measured ones on average, but both in gaps of over 3.5 eV were 0.8 too high; formation energies were 0.5 eV off for Schottky and Frenkel pairs, nearly all in halides, and a like calculation of neutral oxygen vacancies was 0.8 eV off. All those tests but the oxygen vacancies' had VASP's energies for the supercells, and not our DFT code's. The cells weren't relaxed again in our DFT code, which would usually change the energies only slightly. A capture's relaxation and emission peak are more sensitive to that."}, "notes": ["Charges from +1 to −3 were calculated, in a supercell of 90 atoms whose images lie 9.8 Å apart. There, at one mean-value k-point, away from Γ, VASP relaxed 18 defect structures with PBEsol, and then, with r²SCAN, the best at each charge that the defect held. A relaxation stops, often at its first step in the second functional, once it is predicted to gain under 4 meV more in the first or 8 meV in the second, and that gain is counted. One that runs out of steps may have up to 50 meV left. The size correction (after Kumagai and Oba) uses a static permittivity of 10 to 31 by axis.", "Where Cu has a partly filled d or f shell, its levels are less sure, since r²SCAN misplaces such a shell.", "Each charge's spin was chosen at a k-point that splits degenerate levels, and in PBEsol unless another came close there, so a higher one may be the true one. Only the nearest neighbours are listed, so longer bonds may be left out. HSE06 often makes so wide a gap too narrow, by a few tenths of an eV or, in the widest, by over 2 eV, so levels may lie further from one edge or both than is given, and one just inside the true gap may be missed. The edges' error also passes into the formation energies of charged states, and of those with a shallow or localised carrier.", "The remaining notes are on the crystal's structure and ground state.", "The gap in r²SCAN is typically 20 to 30% too narrow, by our tests."], "caution": "Some of these results are doubtful; see the notes after them.", "values": {"host_band_gap_eV": 4.59, "stable_charges": [1, 0, -1], "transition_levels": [{"charges": "+1/0", "above_valence_band_eV": 1.22, "below_conduction_band_eV": 3.37}, {"charges": "0/-1", "above_valence_band_eV": 2.5, "below_conduction_band_eV": 2.09}], "formation_energy_with_fermi_level_at_valence_band_top_eV": {"+1": 0.5, "0": 1.72, "-1": 4.22}, "formation_energy_with_fermi_level_in_mid_gap_eV": 1.72, "growth_for_these_energies": {"favours_the_defect": "most", "chemical_potentials_from_elements_at_0_K_eV": {"Cu": 0.0, "Mg": -1.08}, "in_equilibrium_with": ["elemental Cu", "N₂ gas at 1000 K and 1 bar", "solid Li₂SiN₂ from our own calculations", "solid Li₄Ca₃Si₂N₆ from the Materials Project"]}, "unpaired_electrons": {"+1": 0, "0": 1, "-1": 0}, "capture_of_a_carrier": {"charge_before": -1, "captures": "hole", "zero_phonon_line_eV": 2.5, "relaxation_energy_eV": 1.01, "mean_phonon_energy_meV": 50, "huang_rhys_factor": 20.2, "classical_barrier_to_nonradiative_capture_eV": 0.55, "emission_peak_if_radiative_eV": 1.49, "emission_width_at_300_K_eV": 0.61}}, "structure": {"cell": {"a": 5.876, "b": 9.774, "c": 5.597, "beta": 94.88}, "sites": [["Li", "8j", 0.1611, 0.1711, 0.6244], ["Ca", "4g", 0, 0.3221, 0], ["Mg", "2a", 0, 0, 0], ["Si", "4i", 0.3213, 0, 0.3674], ["N", "4i", 0.378, 0, 0.6873], ["N", "8j", 0.1776, 0.1442, 0.2521]], "relaxed_in": "r²SCAN", "starting_structure": "a calculated one from the Materials Project"}, "ground_state": {"method": "r²SCAN", "program": "our DFT code", "energy_above_hull_meV_per_atom": 0, "magnetic_order": "none"}, "notes_on_the_results": {"notes": ["Aligned by the mean electrostatic potential, HSE06's valence-band top lies 0.61 eV below r²SCAN's, and its conduction-band bottom 0.18 eV above r²SCAN's, whose gap is 3.80 eV with the supercell's settings. Unless it is said below, a deep level stays put while those edges move, so its depth changes by that edge's shift.", "The formation energies and levels are from single points in our DFT code with r²SCAN, at the same k-point, on the structures that VASP relaxed: the perfect cell's and the defect's at charges of +1, 0 and −1. The elements' energies are our DFT code's too, as the chemical potentials are. The structures, the spins, the orbitals that decide which states count and the relaxation that follows a capture are VASP's. So are r²SCAN's own gap and band edges above, and the energy by which the perfect crystal traps a carrier, which therefore compares only roughly with the energies here.", "At a charge of −1, it has 2 N at 2.06 Å and 2 Si at 2.68 Å, where Mg had 4 N at 2.19 Å and 2 Si at 2.67 Å (of which 2 N are now 2.55 to 2.58 Å away), and lies 0.4 Å off the site. At a charge of 0, with one unpaired electron and 48% of the atoms' spin on one Cu, it has 4 N at 2.16 Å and 2 Si at 2.66 Å, where Mg had 4 N at 2.19 Å and 2 Si at 2.67 Å. At a charge of +1, it has 4 N at 2.06 Å and 2 Si at 2.66 Å, where Mg had 4 N at 2.19 Å and 2 Si at 2.67 Å.", "At a charge of −1 the defect can capture a hole from the valence-band top, which frees 2.50 eV. The atoms then move, by 3.1 amu^½ Å in mass-weighted distance, and give 1.01 eV to phonons, so the emission peaks at 1.49 eV. Of that relaxation, 0.31 eV is the correction for the cell's size, mostly for the ions' polarisation beyond it. The motion and its forces are only those within the cell. By the forces that set off that motion, the phonons' mean energy is 50 meV, and so the Huang–Rhys factor is 20. That makes the band 0.53 eV wide at half its height in the cold, and 0.61 eV at 300 K. The two states' parabolas cross 0.55 eV up, which is the classical barrier to capture without light. Any error in HSE06's gap passes into these energies. Stiff modes rule the phonons' mean energy, so the Huang–Rhys factor is a lower bound. This isn't the light of a transition within Cu's own d or f shells, which wasn't calculated. The hole is taken from its band's edge, though by this method it first traps itself in this crystal, by 0.39 eV, which would lower the zero-phonon line by as much. In our tests in GaN, this method's emission peaks were 0.15 to 0.9 eV too low.", "N₂ is taken as no richer than at 1000 K and 1 bar, and all else is at 0 K. With the Fermi level less than 0.37 eV below the conduction-band bottom its energy is below zero, so it would form until it had pushed the Fermi level back."]}, "run_times": {"this_property": ["Our DFT code, r²SCAN single point (15 atoms, 60 k-points): 8 s on 4 vCPUs (AMD EPYC).", "Our DFT code, HSE06 single point with band energies (15 atoms, 36 k-points, bands at 5 k-points): 34 s on 16 vCPUs (AMD EPYC).", "Our DFT code, r²SCAN single point with band energies (15 atoms, 126 k-points, bands at 4 k-points): 12 s on 4 vCPUs (AMD EPYC).", "Our DFT code, r²SCAN DFPT Γ-point phonons, permittivity and Born charges with their ground state (15 atoms, 60 k-points, further k-points of its own for the field's response): 26 s on 16 vCPUs (AMD EPYC).", "Our DFT code, r²SCAN DFPT Γ-point phonons with their ground state (15 atoms, 240 k-points): 39 s on 16 vCPUs (AMD EPYC).", "pydefect, finite-size charge corrections, 17 runs: 2 to 3 s each on 4 vCPUs (Intel Xeon), summing to 36 s.", "Our DFT code, r²SCAN single point, 4 runs (90 atoms, 1 k-point): from 20 s to 53 s (spin-polarised) on 4 vCPUs (Intel Xeon), summing to 2.0 min.", "Its runs, timed or not, include those on the perfect crystal, and any on an element, but not those behind its hull of competing phases."]}}